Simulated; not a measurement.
{"formula": "V6NiIr", "space_group": "Pm-3", "property": "electric field gradients and quadrupole couplings", "method": {"name": "r²SCAN", "program": "dft", "known_error": "In our tests on 74 crystals, 83 quadrupole couplings of various elements lay typically 10% from the measured ones, and within 25% four times in five, though small ones can be far off."}, "notes": ["The gradients are for atoms at rest. Vzz is the tensor's principal value of largest size. A coupling is the size of eQVzz/h, for the isotope's tabulated quadrupole moment Q (Stone, IAEA, INDC(NDS)-0833, 2021).", "Spin–orbit coupling is left out, which can move the gradients at and beside Ir. In our tests it moved some heavy elements' by next to nothing, and Bi's in Bi₂Se₃ by over half."], "values": {"sites": {"V": {"Vzz_1e21_V_per_m2": -2.76, "asymmetry": 0.79, "Vzz_axis": "along ⟨100⟩", "isotope": "51V", "quadrupole_coupling_size_MHz": 3.48, "highest_NQR_line_MHz": 0.695}, "Ni": {"Vzz_1e21_V_per_m2": 0.0}, "Ir": {"Vzz_1e21_V_per_m2": 0.0}}}, "structure": {"cell": {"a": 4.701}, "sites": [["V", "6f", 0.2466, 0, 0.5], ["Ni", "1a", 0, 0, 0], ["Ir", "1b", 0.5, 0.5, 0.5]], "relaxed_in": "r²SCAN", "starting_structure": "a calculated one, made by putting other elements into a structure from the Materials Project or the Crystallography Open Database and relaxing it with the learned potential PET-OMat"}, "ground_state": {"method": "r²SCAN", "program": "dft", "energy_above_hull_meV_per_atom": 11, "magnetic_order": "none"}, "notes_on_the_results": {"notes": ["By Löwdin's projections, V's d orbitals hold 4.01 electrons, and dxy + dx²−y² − (dxz + dyz)/2 − dz² is +0.16, with z along the axis of Vzz. These counts move charge from anions to cations, so they compare only between sites with like neighbours, and to about 0.03 electron. A positive imbalance makes Vzz more positive, but uneven p orbitals, which aren't counted, often outweigh it."]}, "run_times": {"this_property": ["r²SCAN single point with electric field gradients (8 atoms, 4,000 k-points): 11 s on 16 vCPUs (AMD EPYC).", "r²SCAN single point with electric field gradients (8 atoms, 2,000 k-points): 23 s on 4 vCPUs (AMD EPYC).", "r²SCAN single point (8 atoms, 864 k-points): 9 s on 4 vCPUs (AMD EPYC).", "Together these used 5.1 vCPU-minutes."]}}